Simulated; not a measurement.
{"formula": "YAg4Al", "space_group": "F-43m", "property": "relaxed structure and formation energy", "method": {"name": "r²SCAN", "program": "dft", "known_error": "On alloys and other crystals with few anions or none in our tests, it missed measured formation enthalpies by 0.05 eV per atom and volumes by 1.5% on average. Its competing phases and elements may have used any of our builds. Put on one zero, their energies agreed within 0.13 meV per atom in nine of ten, but about one magnetic run in fifty ended in another state."}, "notes": ["A learned potential took the relaxation's first steps, and DFT finished it. No distortion of lower symmetry was looked for, except any that an order of spins or orbitals brings, so the crystal may be unstable against one.", "The hull is built from a list of measured and predicted phases of these elements, in the same method. Most of those were relaxed by a learned potential and then loosely by DFT, which in a few left the potential's cell as it was.", "In our tests the cohesive energies of 22 transition metals missed by 0.4 eV per atom on average, and a compound carries its elements' errors in proportion.", "The states at the Fermi level are averaged over about 0.1 eV.", "The formation energy is relative to hcp Y (ferromagnetic in r²SCAN, unlike the real metal; the moments lower that metal by about 40 meV per Y atom), fcc Ag and fcc Al.", "Our list of phases has no other structure of this formula, so none was compared."], "structure": {"cell": {"a": 7.749}, "sites": [["Y", "4a", 0, 0, 0], ["Ag", "16e", 0.6248, 0.6248, 0.6248], ["Al", "4c", 0.25, 0.25, 0.25]], "relaxed_in": "r²SCAN", "before_relaxation": {"source": "a calculated one from the Alexandria database", "space_group": "F-43m", "cell": {"a": 7.83}, "sites": [["Y", "4a", 0, 0, 0], ["Ag", "16e", 0.6248, 0.6248, 0.6248], ["Al", "4c", 0.25, 0.25, 0.25]]}}, "values": {"formation_energy_eV_per_atom": -0.155, "energy_above_hull_meV_per_atom": 115, "cohesive_energy_eV_per_atom": 3.35, "band_gap_eV": 0.0, "states_at_fermi_level_per_eV_per_atom": 0.08, "unenhanced_sommerfeld_coefficient_mJ_per_K2_per_mol_of_atoms": 0.2, "density_g_per_cm3": 7.81, "volume_Å3_per_atom": 19.39, "magnetic_order": "none", "dimensions_of_bonding": 3, "is_polar": false, "nearest_neighbours_Å": {"Ag–Ag": 2.74, "Ag–Al": 3.21, "Y–Ag": 3.21}, "neighbours": {"Y": "12 Ag at 3.21 Å and 4 Al at 3.36 Å", "Ag": "6 Ag at 2.74 Å, 3 Al at 3.21 Å and 3 Y at 3.21 Å [icosahedron]", "Al": "12 Ag at 3.21 Å and 4 Y at 3.36 Å"}, "lowest_mixture_of_other_formulas": [{"formula": "Y2Ag4Al3", "space_group": "C2/m", "share_of_atoms": 0.5, "formation_energy_eV_per_atom": -0.415, "structure_is_from": "our own calculations"}, {"formula": "Y14Ag51", "space_group": "P-6", "share_of_atoms": 0.258, "formation_energy_eV_per_atom": -0.239, "structure_is_from": "the Materials Project"}, {"formula": "Ag", "share_of_atoms": 0.242}], "energy_above_that_mixture_meV_per_atom": 115}, "notes_on_the_results": {"notes": ["No lower state came from starting with parallel spins.", "It has no gap, as the valence and conduction bands overlap, by at least 0.31 eV."]}, "run_times": {"relaxation_and_ground_state": ["The learned potential PET-MAD, first guess at the structure, which DFT may not use (6 atoms): 8 s on 4 vCPUs (Intel Xeon).", "r²SCAN single point, 5 runs (6 atoms): from 7 s (7×7×7 k-mesh, spin-polarised, light settings) to 12 s (7×7×7 k-mesh, light settings) on 4 vCPUs (Intel Xeon), summing to 48 s.", "r²SCAN relaxation (6 atoms, 7×7×7 k-mesh, 5 steps): 24 s on 4 vCPUs (Intel Xeon).", "r²SCAN single point with band energies, 3 runs (6 atoms, 7×7×7 k-mesh): from 10 s (bands at 33 k-points) to 35 s (bands at 233 k-points) on 4 vCPUs (Intel Xeon), summing to 63 s.", "Together these used 9.5 vCPU-minutes."]}}